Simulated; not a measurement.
{"formula": "Rb3Li2PdF9", "space_group": "P-3m1", "property": "band gap", "method": {"name": "HSE06, without phonons or spin–orbit coupling, but for the values that name the coupling", "program": "dft", "known_error": "We have no test on such crystals, and in our tests on nine compounds of Pd, Pt or Ir without moments, none an oxide, fluoride or chloride, HSE06 missed the measured gap by 0.3 eV on average, either way."}, "notes": ["If this gap lies between the filled and the empty d levels of Pd, excitations within that shell can absorb light far below it."], "values": {"band_gap_eV": 3.81, "gap_type": "indirect", "valence_top_at": "A", "conduction_bottom_at": "L", "least_direct_gap_eV": 3.92, "least_direct_gap_at": "L", "band_gap_with_spin_orbit_eV": 3.82}, "structure": {"cell": {"a": 5.893, "c": 7.471}, "sites": [["Rb", "1a", 0, 0, 0], ["Rb", "2d", "1/3", "2/3", 0.315], ["Li", "2d", "1/3", "2/3", 0.9108], ["Pd", "1b", 0, 0, 0.5], ["F", "3e", 0.5, 0, 0], ["F", "6i", 0.154, 0.846, 0.6476]], "relaxed_in": "r²SCAN", "starting_structure": "a calculated one from the Alexandria database"}, "ground_state": {"method": "r²SCAN", "program": "dft", "energy_above_hull_meV_per_atom": 18, "band_gap_eV": 2.3, "magnetic_order": "none"}, "notes_on_the_results": {"notes": ["The gap with spin–orbit coupling is HSE06's, plus the 0.01 eV that the coupling adds to the gap in r²SCAN on this structure."]}, "run_times": {"this_property": ["HSE06 single point with band energies (15 atoms, 48 k-points, bands at 4 k-points): 20 s on 16 vCPUs (Intel Xeon).", "r²SCAN+SOC single point with band energies (15 atoms, 48 k-points, with a search for the band edges over many further k-points): 10 s on 16 vCPUs (Intel Xeon).", "Together these used 8.0 vCPU-minutes.", "Of these, the runs added for a study of the band edges with spin–orbit coupling (methods run: r²SCAN+SOC) used 2.7 vCPU-minutes.", "A calculation may also rest on runs that weren't added for it."]}}